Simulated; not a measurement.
{"formula": "CsSrNbS4", "space_group": "P2_1/m", "property": "relaxed structure and formation energy", "method": {"name": "r²SCAN+rVV10", "program": "dft"}, "notes": ["A learned potential took the relaxation's first steps, and DFT finished it. No distortion of lower symmetry was looked for, except any that an order of spins or orbitals brings, so the crystal may be unstable against one.", "The hull is built from a list of measured and predicted phases of these elements, in the same method. Most of those were relaxed by a learned potential and then loosely by DFT, which in a few left the potential's cell as it was.", "In our tests the cohesive energies of 22 transition metals missed by 0.4 eV per atom on average, and a compound carries its elements' errors in proportion.", "A label such as S1 counts that element's sites, in the structure's order.", "Our list of phases has no other structure of this formula, so none was compared.", "The gap in r²SCAN+rVV10 is typically 20 to 30% too narrow, by our tests."], "caution": "Some of these results are doubtful; see the notes after them.", "values": {"formation_energy_eV_per_atom": -1.668, "energy_above_hull_meV_per_atom": 0, "cohesive_energy_eV_per_atom": 4.78, "band_gap_eV": 2.49, "gap_is_direct": false, "least_direct_gap_eV": 2.54, "density_g_per_cm3": 3.39, "volume_Å3_per_atom": 30.95, "magnetic_order": "none", "dimensions_of_bonding": 3, "is_polar": false, "nearest_neighbours_Å": {"Nb–S": 2.26, "Sr–S": 3.03, "Cs–S": 3.5}, "neighbours": {"Cs": "8 S at 3.50 to 3.70 Å", "Sr": "8 S (6 at 3.03 to 3.13 and 2 at 3.67 Å) and 2 Nb at 3.63 and 3.70 Å [1 more S at 4.21 Å]", "Nb": "4 S (1 at 2.26 and 3 at 2.28 Å) [NbS₄ tetrahedron, angles 103 to 113°]", "S1": "1 Nb at 2.26 Å, 3 Sr (1 at 3.03 and 2 at 3.67 Å) and 1 Cs at 3.50 Å", "S2": "1 Nb at 2.28 Å, 1 Sr at 3.04 Å and 3 Cs (1 at 3.58 and 2 at 3.64 Å)", "S3": "1 Nb at 2.28 Å, 2 Sr at 3.04 and 3.13 Å and 2 Cs at 3.68 and 3.70 Å"}, "lowest_mixture_of_other_formulas": [{"formula": "CsNbS3", "space_group": "Pnma", "share_of_atoms": 0.714, "formation_energy_eV_per_atom": -1.334, "structure_is_from": "Alexandria"}, {"formula": "SrS", "space_group": "Fm-3m", "share_of_atoms": 0.286, "formation_energy_eV_per_atom": -2.489, "structure_is_from": "the Materials Project"}], "energy_above_that_mixture_meV_per_atom": -4}, "structure": {"cell": {"a": 6.951, "b": 6.942, "c": 9.458, "beta": 108.31}, "sites": [["Cs", "2e", 0.2207, 0.25, 0.4348], ["Sr", "2e", 0.2694, 0.25, 0.9519], ["Nb", "2e", 0.7093, 0.25, 0.8229], ["S", "2e", 0.9058, 0.25, 0.0644], ["S", "2e", 0.9064, 0.25, 0.6709], ["S", "4f", 0.5047, 0.0068, 0.217]], "relaxed_in": "r²SCAN+rVV10", "before_relaxation": {"source": "a calculated one from the Alexandria database", "space_group": "P2_1/m", "cell": {"a": 7.117, "b": 7.095, "c": 9.6, "beta": 107.13}, "sites": [["Cs", "2e", 0.225, 0.25, 0.4346], ["Sr", "2e", 0.2714, 0.25, 0.9509], ["Nb", "2e", 0.7205, 0.25, 0.8297], ["S", "2e", 0.9124, 0.25, 0.0655], ["S", "2e", 0.9164, 0.25, 0.6779], ["S", "4f", 0.4897, 0.0033, 0.2088]]}}, "notes_on_the_results": {"notes": ["In a separate calculation of its elastic constants at 0 K, a strain lowered the structure's energy, so it came out mechanically unstable. These values are for it undistorted.", "Through its 8 S, Sr shares edges with 4 Sr and 4 Nb, and corners with 2 Sr. Through its 4 S, Nb shares edges with 4 Sr. That count leaves out Cs.", "The formation energy is relative to bcc Cs, fcc Sr (ferromagnetic in r²SCAN+rVV10, unlike the real metal; the moments lower that metal by about 8 meV per Sr atom), bcc Nb and orthorhombic S₈.", "The relaxed crystal is itself among the listed phases, one from Alexandria.", "No moments survive from a start with parallel spins.", "The band gap is indirect, from a point near k = (0.33, 0, 0.26) to Γ. The least direct gap lies at Γ. Here k is in the reciprocal axes of the conventional cell."], "on_the_method": {"known_error": "On compounds with a large volume per atom in our tests, it missed measured formation enthalpies by 0.06 eV per atom and volumes by 1.7% on average. Its competing phases and elements may have used any of our builds. Put on one zero, their energies agreed within 0.13 meV per atom in nine of ten, but about one magnetic run in fifty ended in another state."}}, "run_times": {"relaxation_and_ground_state": ["The learned potential PET-MAD, first guess at the structure, which DFT may not use (14 atoms): 9 s on 4 vCPUs (AMD EPYC).", "r²SCAN+rVV10 single point (14 atoms, 24 k-points, spin-polarised): 34 s on 4 vCPUs (Intel Xeon).", "r²SCAN+rVV10 single point (14 atoms, 90 k-points): 9 s on 16 vCPUs (Intel Xeon).", "r²SCAN+rVV10 relaxation (14 atoms, 24 k-points, 6 steps): 15 s on 16 vCPUs (Intel Xeon).", "r²SCAN+rVV10 single point with band energies, 3 runs (14 atoms, 24 k-points): from 6 s (bands at 26 k-points) to 10 s (bands at 76 k-points) on 16 vCPUs (Intel Xeon), summing to 23 s.", "r²SCAN+rVV10 single point with band energies (14 atoms, 24 k-points, bands at 10 k-points): 22 s on 4 vCPUs (Intel Xeon).", "Together these used 17 vCPU-minutes."]}}